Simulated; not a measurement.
{"formula": "NaLuPd6O8", "space_group": "Pm-3", "property": "dilute substitutional solute", "of": {"solute": "Cu"}, "method": {"name": "r²SCAN supercell, relaxed in a fixed cell and corrected for its strain", "program": "dft", "known_error": "In pure non-magnetic metals, plain r²SCAN missed 22 measured heats of solution by 0.13 eV on average and up to 0.5, 32 changes of volume by 0.6 Å³ and up to 3.8, with transition metals' the worst, and 18 bindings with a vacancy by 0.07 eV and up to 0.2, and all three heats at saturation were 0.3 to 0.7 eV too high; no compound was checked."}, "notes": ["One atom of Cu took the place of one of Pd or Lu or Na or O in a supercell of 64 atoms that repeats every 9.9 Å, and the atoms were relaxed in the fixed cell. Each of four unlike sites was calculated."], "caution": "Some of these results are doubtful; see the notes after them.", "values": {"replaces": "Pd", "heat_of_solution_from_its_element_eV": -0.45, "chemical_potential_of_the_replaced_atom_for_that_heat_from_its_element_eV": -0.17, "heat_of_solution_at_saturation_eV": 0.0, "change_of_volume_Å3_per_solute_atom": -3.8, "solute_moment_μB": 0.4}, "structure": {"cell": {"a": 5.743}, "sites": [["Na", "1a", 0, 0, 0], ["Lu", "1b", 0.5, 0.5, 0.5], ["Pd", "6f", 0.2501, 0, 0.5], ["O", "8i", 0.2615, 0.2615, 0.2615]], "relaxed_in": "r²SCAN", "starting_structure": "a calculated one from the Materials Project"}, "ground_state": {"method": "r²SCAN", "program": "dft", "energy_above_hull_meV_per_atom": 0, "magnetic_order": "none"}, "notes_on_the_results": {"notes": ["Those differ slightly, which adds to the error of any difference between the runs, and can by itself fail a check.", "Its heat of solution on Pd is −0.45 eV, counted from fcc Cu (space group Fm-3m), so dissolving it gives off heat. That is for the growth of the host that favours the solute most, with a chemical potential, counted from the element at 0 K, of −0.17 eV for Pd, in equilibrium with O₂ gas at 1000 K and 1 bar, solid Lu₂O₃ from the Materials Project and solid NaPd₃O₄ from the Materials Project. The heat would be 0.34 eV on Lu, 1.11 eV on Na and 4.35 eV on O, in the growth that favours each. So those differences needn't be site preferences. The Cu prefers the site of Pd to that of Lu by 1.07 eV where the host is grown poorest in Pd, the site of Pd to that of Lu by 0.69 eV where it is poorest in Lu, the site of Pd to that of Lu by 0.98 eV where it is poorest in Na, and the site of Pd to that of Lu by 1.21 eV where it is poorest in O. At saturation the heat on Pd is 0.00 eV, with chemical potentials, counted from the elements at 0 K, of −0.28 eV for Cu and 0.00 eV for Pd, in equilibrium with elemental Pd, solid Lu₂O₃ from the Materials Project, solid CuPdO₂ from the Materials Project and solid NaCuPd₂O₄ from our own calculations. That heat depends on how stable solid NaCuPd₂O₄ really is, for which only a predicted structure was used. With little or no cost even then, it may dissolve far beyond the dilute limit, or form a compound that isn't listed.", "With the Cu on Pd, relaxing moves the nearest atoms: 4 O by 0.05 Å inwards. The Cu stays on the site, and as nearest neighbours has 4 O at 1.99 Å. By the cell's stress and the host's bulk modulus, each atom of Cu would shrink the crystal by 3.8 Å³, or 32% of a mean atom's volume. The Cu has a moment of 0.41 μB. A real solute's may fluctuate or be screened, which this calculation can't show, and its size and heat depend on it. The cell has a net moment of 0.57 μB, along the solute's.", "On Lu the Cu would change the volume by −3.4 Å³, ends 0.69 Å off the site, has a moment of 0.55 μB, and has 4 O at 2.04 Å. On Na it would change the volume by +0.2 Å³, ends 0.54 Å off the site, has next to no moment, and has 4 O at 2.29 Å. On O it would change the volume by +11.1 Å³, ends 0.79 Å off the site, has next to no moment, and has 3 Pd at 2.25 Å, 1 Na at 2.39 Å and 3 O at 2.67 Å.", "No site between the atoms was calculated. Each cell was relaxed again after the Cu had been pushed 0.3 Å off its place, so that no symmetry could hold it. That lowered the cell's energy by 0.21 eV for the lone Cu on Lu and 0.05 eV for the lone Cu on Na, and the results above are for those forms. A lower form may still have been missed. Zero-point motion and the entropy of vibrations are left out.", "Only the neutral solute was calculated. The host's bands only touch or overlap slightly, so the real crystal may have a gap, and a charged solute may then cost less.", "The remaining notes are on the crystal's structure and ground state.", "The ground state's bands, in r²SCAN, touch or overlap only slightly, and that functional can close a real gap."]}, "run_times": {"this_property": ["Choice of a supercell: 3 s on 16 vCPUs (AMD EPYC).", "r²SCAN single point, 13 runs: from 11 s (16 atoms, 864 k-points) to 25 min (64 atoms, 6×6×6 k-mesh, spin-polarised) on 16 vCPUs, summing to 63 min.", "r²SCAN relaxation in a fixed cell, 15 runs (64 atoms, 3×3×3 k-mesh): from 8 s (3 steps) to 8.2 min (spin-polarised, 5 steps) on 16 vCPUs, summing to 35 min.", "r²SCAN single point, 2 runs (64 atoms, spin-polarised): 2.6 min (3×3×3 k-mesh) and 9.0 min (6×6×6 k-mesh) on 16 vCPUs (Intel Xeon).", "r²SCAN relaxation in a fixed cell (64 atoms, 3×3×3 k-mesh, spin-polarised, 3 steps): 6.0 min on 16 vCPUs (Intel Xeon).", "Together these used 31 vCPU-hours.", "Its runs, timed or not, include those on the perfect crystal, but not any shared ones behind its elements' energies and its competing phases."]}}